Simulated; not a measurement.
{"formula": "PbGdCuSe3", "space_group": "Cmcm", "property": "electric field gradients and quadrupole couplings", "method": {"name": "r²SCAN+rVV10", "program": "dft", "known_error": "In our tests on 74 crystals, none a known magnet or with a U, 83 quadrupole couplings lay typically 10% from the measured ones, but small ones can be far off, and in four salts with nearly degenerate d orbitals Fe's Mössbauer splittings were mostly 1.6 to 3 times too large."}, "notes": ["The gradients are for atoms at rest. Vzz is the tensor's principal value of largest size. A coupling is the size of eQVzz/h, for the isotope's tabulated quadrupole moment Q (Stone, IAEA, INDC(NDS)-0833, 2021). A site's number counts its element's sites in the structure's order.", "Spin–orbit coupling is left out, which can move the gradients at and beside Pb and Gd. In our tests it moved some heavy elements' by next to nothing, and Bi's in Bi₂Se₃ by over half.", "The gradient at Gd is less sure than the known error says: in our tests on three metals, Gd's was 0.4 to 1.6 times the measured one.", "We haven't compared a gradient at Pb with measurement, so the known error doesn't cover it.", "The gradients are those of the magnetic state, whose order, uneven filling of the orbitals or slight distortion can give a site a gradient or an asymmetry that the structure's symmetry forbids. Where it makes a site's atoms differ, the largest is given. An NQR line leaves out the hyperfine field of that order, which would split it.", "The remaining notes are on the crystal's structure and ground state.", "The gap in r²SCAN+rVV10 is typically 20 to 30% too narrow, by our tests.", "With spin–orbit coupling a gap in r²SCAN+rVV10 is usually too narrow, so it needn't be nearer the real one than the gap without.", "r²SCAN+rVV10 can choose the wrong magnetic order, or give one to a crystal that really has none."], "caution": "Some of these results are doubtful; see the notes after them.", "values": {"sites": {"Pb": {"Vzz_1e21_V_per_m2": -9.27, "asymmetry": 0.37}, "Gd": {"Vzz_1e21_V_per_m2": -2.39, "asymmetry": 0.85, "isotope": "155Gd", "quadrupole_coupling_size_MHz": 73.4, "highest_NQR_line_MHz": 40.9}, "Cu": {"Vzz_1e21_V_per_m2": 1.08, "asymmetry": 0.65, "Vzz_axis": "along a", "isotope": "63Cu", "quadrupole_coupling_size_MHz": 5.73, "highest_NQR_line_MHz": 3.06}, "Se1": {"Vzz_1e21_V_per_m2": -13.2, "asymmetry": 0.31}, "Se2": {"Vzz_1e21_V_per_m2": 5.9, "asymmetry": 0.21}}}, "structure": {"cell": {"a": 4.053, "b": 13.448, "c": 10.639}, "sites": [["Pb", "4c", 0, 0.2428, 0.25], ["Gd", "4a", 0, 0, 0], ["Cu", "4c", 0, 0.5308, 0.25], ["Se", "4c", 0, 0.9212, 0.25], ["Se", "8f", 0, 0.3581, 0.5688]], "relaxed_in": "r²SCAN+rVV10", "starting_structure": "a calculated one, made by putting other elements into a structure from the Materials Project or the Crystallography Open Database and relaxing it with the learned potential PET-OMat"}, "ground_state": {"method": "r²SCAN+rVV10", "program": "dft", "energy_above_hull_meV_per_atom": 2, "magnetic_order": "antiferromagnetic"}, "notes_on_the_results": {"notes": ["By Löwdin's projections, Cu's d orbitals hold 9.79 electrons, and dxy + dx²−y² − (dxz + dyz)/2 − dz² is −0.01, with z along the axis of Vzz. These counts move charge from anions to cations, so they compare only between sites with like neighbours, and to about 0.03 electron. A positive imbalance makes Vzz more positive, but uneven p orbitals, which aren't counted, often outweigh it.", "Where the asymmetry is near 1, Vzz's sign and axis say little."]}, "run_times": {"this_property": ["r²SCAN+rVV10 single point with electric field gradients (12 atoms, 144 k-points, spin-polarised): 33 s on 16 vCPUs (AMD EPYC).", "r²SCAN+rVV10 single point (12 atoms, 144 k-points, spin-polarised): 36 s on 16 vCPUs (AMD EPYC).", "Together these used 18 vCPU-minutes."]}}